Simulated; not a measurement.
{"formula": "MoTeO6", "space_group": "R-3", "property": "doping limits", "method": {"name": "r²SCAN supercells of the charged native defects, at one k-point, corrected for their size, and set against HSE06's band edges", "program": "VASP 6.6.1, with our DFT code for the band edges and the permittivity, and pydefect 0.10.1 for the correction", "known_error": "Where two crystals' limits differed by 0.75 eV or more, the one with the lower value had reached the higher measured carrier density in 26 of 26 p-type pairs, mostly against three oxides, and 36 of 47 n-type ones, and in wide gaps the limits can be too hopeful by 0.7 eV or more."}, "notes": ["The limits are from vacancies of Mo, Te and O; interstitial Mo, Te and O; the antisites O on Te, O on Mo, Te on O, Mo on O and Te on Mo. Net charges are in brackets, with any spin. With its electrons paired, each is taken at its usual charges, or, if it has none, at growing charges of both signs, up to one that is too great for it, and beyond 4 only as far as its ions' full charges lead. Unpaired electrons are tried where one of those states has a level for them. A listed state needn't be the defect's stable one anywhere in the gap, and at a high charge may include carriers that the host traps beside it. The supercell has 64 atoms, and its images lie 10.1 Å apart. There, at one mean-value k-point, away from Γ, VASP relaxed 88 defect structures with PBEsol, and then, with r²SCAN, each defect's best at each charge that it held. A relaxation stops, often at its first step in the second functional, once it is predicted to gain under 4 meV more in the first or 8 meV in the second, and that gain is counted. One that runs out of steps may have up to 50 meV left. The size correction (after Kumagai and Oba) uses a static permittivity of 50 to 61 by axis.", "A limit is the Fermi level at which the first of these native defects costs nothing, and says nothing of whether a dopant dissolves or is shallow.", "The remaining notes are on the crystal's structure and ground state.", "The gap in r²SCAN is typically 20 to 30% too narrow, by our tests."], "structure": {"cell": {"a": 5.05, "c": 13.12}, "sites": [["Mo", "3a", 0, 0, 0], ["Te", "3b", 0, 0, 0.5], ["O", "18f", -0.0002, 0.3927, 0.2506]], "relaxed_in": "r²SCAN", "starting_structure": "a calculated one from the Alexandria database"}, "values": {"host_band_gap_eV": 2.87, "p_type_limit_above_valence_band_eV": 1.95, "n_type_limit_below_conduction_band_eV": 0.34, "growth_for_these_limits": "the one that needs the least gas", "are_only_lower_bounds": true}, "ground_state": {"method": "r²SCAN", "program": "our DFT code", "energy_above_hull_meV_per_atom": 56, "magnetic_order": "none"}, "notes_on_the_results": {"notes": ["Aligned by the mean electrostatic potential, HSE06's valence-band top lies 0.76 eV below r²SCAN's, and its conduction-band bottom 0.16 eV above r²SCAN's, whose gap is 1.95 eV with the supercell's settings. These values leave out spin–orbit coupling, which hardly changes the ground state's gap. HSE06 can make a gap this wide too narrow, and both limits too hopeful. In our tests the limits were up to 0.7 eV too hopeful in main-group oxides and nitrides, and the gaps fell shortest in salts, while those of titanates and a tantalate were about right. The chemical potentials are bounded by the crystal's competing phases, calculated in our DFT code with r²SCAN at 0 K, and by O₂ at 1000 K and 1 bar, with free energies from CODATA and the NIST-JANAF tables. Any lower form of its own formula is ignored. These energies put the crystal 56 meV per atom above its competing phases of other formulas, so it is taken as level with them, which narrows the chemical potentials' range or fixes them. No growth is in equilibrium with so unstable a crystal. Its own atoms' chemical potentials are on average 0.06 eV higher than those that are used, and one element's may be many times that, which could shift a limit either way.", "p-type limit: 1.95 eV, counted from the valence-band top into the gap. With the Fermi level there, interstitial Te (6+) costs nothing. This is with chemical potentials, counted from the elements at 0 K, of −6.94 eV for Mo, −2.39 eV for Te and −0.45 eV for O, in equilibrium with solid MoO₃ from the Materials Project, solid TeO₃ from the Materials Project and solid Te₂O₅ from the Materials Project. By these energies the crystal can't form from O₂ at 1000 K and 1 bar (−1.10 eV for O), so the growth that needs the least of that gas is taken, whether or not it is the best. For p-type doping it is usually the worst.", "In that growth, with the Fermi level at the valence-band top, the formation energies, in the order in which the donors would pin it, are −11.67 eV for interstitial Te (6+), −7.65 eV for interstitial Te (4+), −9.23 eV for interstitial Te (5+, spin 1/2), −10.87 eV for interstitial Mo (6+), −10.50 eV for Te on O (6+), −8.68 eV for interstitial Mo (5+, spin 1/2), −13.75 eV for Mo on O (8+), −6.60 eV for Te on O (4+), −8.16 eV for Te on O (5+, spin 1/2), −11.38 eV for Mo on O (7+, spin 1/2), −9.31 eV for Mo on O (6+), −6.86 eV for Mo on O (5+, spin 1/2), −2.62 eV for the O vacancy (2+), −4.90 eV for Mo on O (4+), −2.70 eV for Mo on O (3+, spin 1/2), −1.75 eV for Te on O (2+), −0.43 eV for the O vacancy (+, spin 1/2), −0.46 eV for Mo on O (2+), 2.55 eV for O on Mo (4+), 3.63 eV for O on Mo (3+, spin 1/2), 5.02 eV for O on Mo (2+, spin 1) and 6.91 eV for O on Mo (+, spin 1/2). Interstitial Te (6+) has 6 O at 1.92 to 1.96 Å.", "n-type limit: 0.34 eV, counted from the conduction-band bottom into the gap. With the Fermi level there, Te on Mo (2−) costs nothing. This is in the same growth.", "In that growth, with the Fermi level at the conduction-band bottom, the formation energies, in the order in which the acceptors would pin it, are −0.68 eV for Te on Mo (2−), −1.76 eV for the Te vacancy (6−), 0.54 eV for O on Te (8−), 0.83 eV for O on Te (5−, spin 1/2), 1.18 eV for O on Te (6−), 1.39 eV for O on Te (4−, spin 1), 2.96 eV for O on Te (3−, spin 1/2), 6.09 eV for the Mo vacancy (6−), 6.49 eV for O on Mo (6−), 6.51 eV for the Mo vacancy (5−, spin 1/2), 6.81 eV for O on Mo (5−, spin 1/2), 2.74 eV for interstitial O (2−), 7.24 eV for O on Mo (4−), 3.93 eV for O on Te (2−), 7.50 eV for O on Mo (3−, spin 1/2), 3.38 eV for interstitial O (−, spin 1/2), 8.26 eV for O on Mo (2−, spin 1) and 9.07 eV for O on Mo (−, spin 3/2). Where a defect costs more at a greater charge, by these energies it never takes that charge with the Fermi level in the gap. For Mo on O (2−) and Mo on O (4−) there is only a rough estimate from PBEsol, by which each would pin the Fermi level later. Te on Mo (2−) has 6 O at 1.91 Å, where Mo had 6 O at 1.90 Å.", "O on Te (2+), O on Te (+), Te on O (8+) and Te on O (7+) are left out, since each doesn't hold that charge here, and takes electrons from the valence band or from distant atoms. Te on O (3+), O on Te (7−), O on Mo (8−), O on Mo (7−), Te on O (2−), Te on O (−) and Te on Mo (−) are left out, since each doesn't hold that charge here, and gives electrons to the conduction band or to distant atoms. Whether a defect holds a charge was tested only in PBEsol or r²SCAN, so a state that is left out might be held with the Fermi level between r²SCAN's band edge and HSE06's. Mo on Te wasn't calculated, being neutral at the ions' usual charges. But such an added ion may take another charge, so a limit may be too hopeful. A hole or an electron in a wide orbital that is made of a band's own states is taken to move with that band's edge from r²SCAN to HSE06. The formation energies above include that change, which is 0.16 eV for Mo on O (3+, spin 1/2)."]}, "run_times": {"this_property": ["Our DFT code, r²SCAN single point (8 atoms, 98 k-points): 6 s on 4 vCPUs (Intel Xeon).", "Our DFT code, HSE06 single point with band energies (8 atoms, 98 k-points, bands at 3 k-points): 28 s on 16 vCPUs (Intel Xeon).", "Our DFT code, r²SCAN single point with band energies (8 atoms, 6×6×6 k-mesh, bands at 4 k-points): 7 s on 4 vCPUs (Intel Xeon).", "Our DFT code, r²SCAN DFPT Γ-point phonons, permittivity and Born charges with their ground state (8 atoms, 162 k-points, further k-points of its own for the field's response): 69 s on 16 vCPUs (Intel Xeon).", "pydefect, finite-size charge corrections, 133 runs: 1 to 4 s each on 4 vCPUs, summing to 4.9 min.", "Its runs, timed or not, include those on the perfect crystal, and any on an element, but not those behind its hull of competing phases."]}}